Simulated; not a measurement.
{"formula": "Ge3N4", "space_group": "P31c", "property": "point defect", "of": {"defect": "Ga on Ge's site", "site": ["Ge", "6c", 0.0859, 0.8326, 0.2963]}, "method": {"name": "r²SCAN supercell at one k-point, searched from several starting structures in PBEsol, corrected for its size, and set against HSE06's band edges", "program": "VASP 6.6.1, with our DFT code for the band edges and the permittivity, and pydefect 0.10.1 for the correction", "known_error": "Twenty-four acceptors' levels were 0.26 eV from measured ones on average, and mostly too deep, and localised holes were up to 0.8 eV too deep; formation energies were 0.5 eV off for Schottky and Frenkel pairs, nearly all in halides, and a like calculation of neutral oxygen vacancies was 0.8 eV off."}, "notes": ["The remaining notes are on the crystal's structure and ground state.", "The gap in r²SCAN is typically 20 to 30% too narrow, by our tests."], "caution": "Some of these results are doubtful; see the notes after them.", "values": {"host_band_gap_eV": 3.8, "stable_charges": [0, -1], "further_charges_may_be_stable": true, "transition_levels": [{"charges": "0/-1", "above_valence_band_eV": 0.97, "below_conduction_band_eV": 2.82, "kind": "hole localised at the defect"}], "formation_energy_with_fermi_level_at_valence_band_top_eV": {"0": 1.89, "-1": 2.86}, "formation_energy_with_fermi_level_in_mid_gap_eV": 0.97, "growth_for_these_energies": {"chemical_potentials_from_elements_at_0_K_eV": {"Ga": -1.02, "Ge": 0.0}, "in_equilibrium_with": ["elemental Ge", "solid GaN from the Materials Project"]}, "unpaired_electrons": {"0": 1, "-1": 0}, "capture_of_a_carrier": {"charge_before": 0, "captures": "electron", "zero_phonon_line_eV": 2.82, "relaxation_energy_eV": 0.72, "mean_phonon_energy_meV": 58, "huang_rhys_factor": 12.4, "classical_barrier_to_nonradiative_capture_eV": 1.53, "emission_peak_if_radiative_eV": 2.1, "emission_width_at_300_K_eV": 0.54}}, "structure": {"cell": {"a": 8.215, "c": 5.94}, "sites": [["Ge", "6c", 0.0823, 0.5115, 0], ["Ge", "6c", 0.0859, 0.8326, 0.2963], ["N", "2a", 0, 0, 0.2972], ["N", "2b", "1/3", "2/3", 0.9391], ["N", "6c", 0.0032, 0.6835, 0.0428], ["N", "6c", 0.0447, 0.3884, 0.2722]], "relaxed_in": "r²SCAN", "starting_structure": "a calculated one from the Materials Project"}, "ground_state": {"method": "r²SCAN", "program": "our DFT code", "energy_above_hull_meV_per_atom": 0, "magnetic_order": "none"}, "notes_on_the_results": {"notes": ["Charges from +1 to −1 were calculated, in a supercell of 84 atoms whose images lie 10.1 Å apart. There, at one mean-value k-point, away from Γ, VASP relaxed ten defect structures with PBEsol, and then, with r²SCAN, the best at each charge that the defect held. A relaxation stops, often at its first step in the second functional, once it is predicted to gain under 4 meV more in the first or 8 meV in the second, and that gain is counted. One that runs out of steps may have up to 50 meV left. The size correction (after Kumagai and Oba) uses a static permittivity of 9.1 to 9.2 by axis. Of two sites it is on the one that is lowest at a charge of −1, by 0.06 eV in PBEsol. Its other charges were started only there, and on another site its levels may differ.", "Aligned by the mean electrostatic potential, HSE06's valence-band top lies 0.63 eV below r²SCAN's, and its conduction-band bottom 0.32 eV above r²SCAN's, whose gap is 2.84 eV with the supercell's settings. Unless it is said below, a deep level stays put while those edges move, so its depth changes by that edge's shift.", "At the level (0/−1) the hole is localised on a single N (one with 1 Ga and 2 Ge neighbours). Its energy is taken from the orbital that it empties, in the distorted cell with that orbital filled, since r²SCAN would spread it out, and moves with the valence-band top from r²SCAN to HSE06. It isn't clear whether one of its orbitals shifts with a band edge from r²SCAN to HSE06, which leaves its donor level unsettled.", "At a charge of −1, it has 4 N at 1.88 to 1.91 Å, where Ge had 4 N at 1.84 Å. At a charge of 0 the defect has the localised hole. 52% of its orbital is on one N, with 26% in all on two more N nearby. The first N's 2 bonds to Ge, of 1.80 Å, lengthen by 0.07 Å, and its bond to Ga, of 1.89 Å, lengthens by 0.05 Å. Farther out, two N at 2.99 Å move most, by 0.20 Å inwards.", "By these energies the crystal can't form from N₂ at 1000 K and 1 bar (−1.03 eV for N), so the growth that needs the least of that gas is taken, whether or not it is the best.", "At a charge of 0 the defect can capture an electron from the conduction-band bottom, which frees 2.82 eV. The atoms then move, by 1.7 amu^½ Å in mass-weighted distance, and give 0.72 eV to phonons, so the emission peaks at 2.10 eV. Of that relaxation, 0.19 eV is the correction for the cell's size, mostly for the ions' polarisation beyond it. The motion and its forces are only those within the cell. By the forces that set off that motion, the phonons' mean energy is 58 meV, and so the Huang–Rhys factor is 12. That makes the band 0.48 eV wide at half its height in the cold, and 0.54 eV at 300 K. The two states' parabolas cross 1.5 eV up, which is the classical barrier to capture without light. Any error in HSE06's gap passes into these energies. Stiff modes rule the phonons' mean energy, so the Huang–Rhys factor is a lower bound. In our tests in GaN, this method's emission peaks were 0.15 to 0.9 eV too low.", "By this method a hole also traps itself in the perfect crystal, by perhaps 0.27 eV, so no more than the rest of its depth binds it to the defect.", "These numbers aren't settled, and are only for information. With the Fermi level at the valence-band top, the formation energy came out at 2.30 eV at a charge of +1.", "With the Fermi level less than 0.93 eV below the conduction-band bottom its energy is below zero, so it would form until it had pushed the Fermi level back.", "Only the nearest neighbours are listed, so longer bonds may be left out. HSE06 often makes so wide a gap too narrow, by a few tenths of an eV or, in the widest, by over 2 eV, so levels may lie further from one edge or both than is given, and one just inside the true gap may be missed. The edges' error also passes into the formation energies of charged states, and of those with a shallow or localised carrier."]}, "run_times": {"this_property": ["Our DFT code, r²SCAN single point (28 atoms, 36 k-points): 20 s on 4 vCPUs (AMD EPYC).", "Our DFT code, HSE06 single point with band energies (28 atoms, 36 k-points, bands at 1 k-point): 1.8 min on 16 vCPUs (AMD EPYC).", "Our DFT code, r²SCAN single point with band energies (28 atoms, 80 k-points, bands at 4 k-points): 23 s on 4 vCPUs (AMD EPYC).", "Our DFT code, r²SCAN DFPT Γ-point phonons, permittivity and Born charges with their ground state (28 atoms, 80 k-points, further k-points of its own for the field's response): 2.8 min on 16 vCPUs (AMD EPYC).", "pydefect, finite-size charge corrections, 13 runs: 2 to 4 s each on 4 vCPUs (AMD EPYC), summing to 41 s.", "Its runs, timed or not, include those on the perfect crystal, and any on an element, but not those behind its hull of competing phases."]}}